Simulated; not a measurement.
{"formula": "MgRuIr6", "space_group": "P4/mmm", "property": "orbital make-up of the electronic states", "method": {"name": "r²SCAN, with Löwdin's projections of the states", "program": "our DFT code", "known_error": "In our tests on 61 crystals, our DFT code and VASP agreed within 0.05 eV on a centre and 1 point on a share nine times in ten, but another choice of orbitals often changes a share by 10 to 60% of itself, and typically moves a centre by 0.1 eV, or by 0.3 for an early metal's d and 0.7 for a metal's p."}, "notes": ["Our DFT code projects the states on free atoms' orbitals, made orthogonal by Löwdin's method, and our own script averages over energy, so counts and shares are approximate.", "A shell's centre is the mean energy of the middle 80% of its filled states, over all its element's atoms, and its marks are the means around their 10% and 90% points. Its count includes its share of the bonds, so a formally empty shell has one too.", "Energies are from the Fermi level, and states are counted down to −12 eV. A shell may have gaps between its marks, so its centre is a mean and needn't be a level. Weight in a distant band can pull a mark far out, and the centre too.", "Densities of states are of both spins, and are converged to about 5%, except beside narrow peaks and in dips. Those at the Fermi level are averaged over about 0.1 eV, so beside a steep edge they take in its tail.", "The rest of the states lies in shells that aren't named, such as most elements' outer s, or in no orbital, as between the atoms. Most metals' empty p shells aren't projected on, so their neighbours' counts and shares take in part of that weight.", "These states are calculated without spin–orbit coupling, which would split Ir 5d."], "structure": {"cell": {"a": 3.838, "c": 7.729}, "sites": [["Mg", "1a", 0, 0, 0], ["Ru", "1b", 0, 0, 0.5], ["Ir", "1c", 0.5, 0.5, 0], ["Ir", "1d", 0.5, 0.5, 0.5], ["Ir", "4i", 0, 0.5, 0.2575]], "relaxed_in": "r²SCAN", "starting_structure": "a calculated one from the Alexandria database"}, "values": {"filled_shells": {"Ru 4d": {"electrons_per_atom": 7.2, "centre_eV": -3.59, "lower_mark_eV": -6.6, "upper_mark_eV": -0.8}, "Ir 5d": {"electrons_per_atom": 7.9, "centre_eV": -3.43, "lower_mark_eV": -6.3, "upper_mark_eV": -0.8}}, "states_at_the_fermi_level_per_eV_per_atom": 0.68, "mean_states_per_eV_per_atom_in_ranges_from_the_fermi_level": {"−1.5 to 0 eV": 1.12, "−0.3 to 0 eV": 0.89, "0 to 0.3 eV": 0.6, "0 to 1.5 eV": 0.84}, "shares_at_the_fermi_level_percent": {"Ir 5d": 76, "Ru 4d": 14, "the rest": 10}, "states_at_the_fermi_level_per_eV_per_atom_of_its_element": {"Ru 4d": 0.75, "Ir 5d": 0.7}}, "ground_state": {"method": "r²SCAN", "program": "our DFT code", "energy_above_hull_meV_per_atom": 27, "magnetic_order": "none"}, "notes_on_the_results": {"notes": ["Within 1.5 eV of the Fermi level the density of states, per eV and atom and averaged over about 0.1 eV, is highest (1.48) at −1.10 eV. It stays above half of that from −1.68 to −0.03 eV, which reaches beyond those 1.5 eV. Within 1.5 eV of the Fermi level it is lowest (0.58) at +0.50 eV."]}, "run_times": {"this_property": ["Our DFT code, r²SCAN single point with density of states (8 atoms, 405 k-points, 2,601-point k-mesh for the density of states): 16 s on 16 vCPUs (AMD EPYC)."]}}